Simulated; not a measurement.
{"formula": "Pd2B", "space_group": "Pnnm", "property": "phonon spectrum", "method": {"name": "harmonic phonons by finite displacements in r²SCAN", "program": "The DFT code for the forces and phonopy 4.13 for the interpolation, with our own scripts for the force constants and sums", "known_error": "In our tests on crystals that r²SCAN makes metals without moments, the entropy at 298 K was typically 2% from the measured one and at worst 13% too low (13 crystals), the highest optical frequency at Γ, without any longitudinal shift, typically 4% and at worst 14% (14), and the zone's boundary wasn't tested."}, "notes": ["The force constants are from frozen waves at 9 distinct wavevectors, on a superlattice that is at least 11 Å across.", "The electrons are smeared by 0.15 eV, which weakens any anomaly that comes from the Fermi surface.", "The sums over the modes are given whether or not the crystal survives to each temperature, and leave out anharmonicity, thermal expansion and the electrons' part.", "The k-points can move a metal's low modes far: in our tests a denser mesh raised one by half in one metal, and made a large imaginary one real in another.", "An instability that the Fermi surface causes between the calculated wavevectors could be missed, as could a weak one to a uniform strain.", "The Debye temperature is that of a Debye spectrum with the same mean frequency, and can lie far from the usual one, which rests on the sound waves.", "The dispersion's lines are in the reciprocal axes of the conventional cell, and run from Γ up to the wave that doubles the primitive cell. A point with * is interpolated, which is least sure for the lowest branches, and can make a real mode imaginary.", "Wavevectors q are in the reciprocal axes of the conventional cell."], "values": {"has_imaginary_modes": false, "highest_frequency_cm-1": 663, "optical_frequencies_at_gamma_cm-1": [98, 123, 127, 131, 140, 147, 151, 179, 247, 451, 469, 525, 552, 564, 572], "frequencies_at_zone_boundary_cm-1": {"q = (1/2, 0, 1/2)": [55, 55, 115, 115, 120, 120, 142, 142, 176, 176, 191, 191, 438, 438, 468, 468, 652, 652], "q = (1/2, 1/2, 0)": [71, 71, 84, 84, 87, 87, 134, 134, 144, 144, 217, 217, 454, 454, 549, 549, 575, 575], "q = (1/2, 0, 0)": [73, 73, 77, 77, 124, 124, 133, 133, 151, 151, 207, 207, 513, 513, 527, 527, 550, 550], "q = (0, 1/2, 0)": [74, 74, 75, 75, 111, 111, 136, 136, 148, 148, 207, 207, 494, 494, 532, 532, 547, 547], "q = (0, 0, 1/2)": [83, 83, 112, 112, 123, 123, 137, 137, 179, 179, 198, 198, 444, 444, 477, 477, 644, 644], "q = (0, 1/2, 1/2)": [85, 85, 107, 107, 135, 135, 141, 141, 167, 167, 199, 199, 445, 445, 472, 472, 663, 663], "q = (1/2, 1/2, 1/2)": [91, 91, 92, 92, 126, 126, 150, 150, 155, 155, 218, 218, 448, 448, 483, 483, 640, 640]}, "dispersion_cm-1": {"(ζ, 0, 0)": {"ζ = 0": [0, 0, 0, 98, 123, 127, 131, 140, 147, 151, 179, 247, 451, 469, 525, 552, 564, 572], "ζ = 1/8*": [21, 28, 42, 93, 118, 125, 134, 141, 149, 151, 180, 243, 457, 473, 527, 551, 561, 570], "ζ = 1/4*": [41, 52, 80, 84, 107, 121, 136, 143, 150, 152, 184, 235, 475, 484, 533, 546, 553, 566], "ζ = 3/8*": [60, 67, 77, 92, 112, 119, 132, 145, 147, 153, 193, 221, 497, 500, 537, 539, 541, 559], "ζ = 1/2": [73, 73, 77, 77, 124, 124, 133, 133, 151, 151, 207, 207, 513, 513, 527, 527, 550, 550]}, "(0, ζ, 0)": {"ζ = 0": [0, 0, 0, 98, 123, 127, 131, 140, 147, 151, 179, 247, 451, 469, 525, 552, 564, 572], "ζ = 1/8*": [19, 25, 36, 96, 118, 128, 130, 142, 147, 149, 181, 243, 454, 475, 527, 547, 563, 570], "ζ = 1/4*": [37, 47, 68, 89, 107, 128, 131, 144, 145, 148, 186, 234, 462, 491, 531, 534, 558, 564], "ζ = 3/8*": [56, 63, 82, 92, 94, 123, 134, 138, 147, 148, 195, 221, 476, 512, 515, 539, 548, 556], "ζ = 1/2": [74, 74, 75, 75, 111, 111, 136, 136, 148, 148, 207, 207, 494, 494, 532, 532, 547, 547]}, "(0, 0, ζ)": {"ζ = 0": [0, 0, 0, 98, 123, 127, 131, 140, 147, 151, 179, 247, 451, 469, 525, 552, 564, 572], "ζ = 1/8*": [27, 30, 65, 102, 119, 121, 134, 146, 147, 149, 179, 243, 447, 464, 541, 541, 553, 588], "ζ = 1/4*": [57, 58, 99, 108, 110, 128, 136, 149, 152, 154, 181, 232, 440, 455, 513, 526, 579, 622], "ζ = 3/8*": [74, 87, 101, 106, 117, 123, 141, 150, 165, 171, 185, 217, 437, 450, 484, 497, 619, 645], "ζ = 1/2": [83, 83, 112, 112, 123, 123, 137, 137, 179, 179, 198, 198, 444, 444, 477, 477, 644, 644]}}, "density_of_states": {"bin_width_cm-1": 40, "percent_of_modes": [1, 9, 19, 23, 8, 7, 0, 0, 0, 0, 0, 11, 6, 5, 4, 4, 2]}, "mean_frequency_cm-1": 262, "mean_frequency_by_element_cm-1": {"Pd": 139, "B": 508}, "debye_temperature_of_the_mean_frequency_K": 503, "widest_gap_cm-1": 190, "branch_groups": [{"branches": 12, "range_cm-1": [0, 247], "kinetic_energy_percent": {"Pd": 98}}, {"branches": 6, "range_cm-1": [437, 663], "kinetic_energy_percent": {"B": 96}}], "zero_point_energy_meV_per_atom": 48.7, "vibrational_free_energy_meV_per_atom": {"50 K": 48, "100 K": 45, "200 K": 29, "298 K": 4, "600 K": -111, "1000 K": -322}, "vibrational_entropy_J_per_K_mol_atoms": {"50 K": 3.0, "100 K": 9.7, "200 K": 20.4, "298 K": 28.3, "600 K": 44.1, "1000 K": 56.4}, "isochoric_heat_capacity_J_per_K_mol_atoms": {"50 K": 6.4, "100 K": 12.7, "200 K": 18.2, "298 K": 21.0, "600 K": 23.8, "1000 K": 24.5}, "isochoric_specific_heat_at_298_K_J_per_g_K": 0.282, "mean_on_site_force_constant_N_per_m": {"Pd": 152, "B": 172}, "rms_displacement_along_one_axis_at_298_K_Å": {"Pd": 0.081, "B": 0.085}, "rms_displacement_along_one_axis_at_0_K_Å": {"Pd": 0.037, "B": 0.06}, "rms_displacement_by_axis_at_298_K_Å": {"Pd": {"a": 0.081, "b": 0.086, "c": 0.074}, "B": {"a": 0.092, "b": 0.086, "c": 0.076}}}, "structure": {"cell": {"a": 4.685, "b": 5.16, "c": 3.148}, "sites": [["Pd", "4g", 0.2544, 0.344, 0], ["B", "2a", 0, 0, 0]], "relaxed_in": "r²SCAN", "starting_structure": "a measured one from the Crystallography Open Database"}, "ground_state": {"method": "r²SCAN", "program": "dft", "energy_above_hull_meV_per_atom": 0, "magnetic_order": "none"}, "notes_on_the_results": {"notes": ["The zone's boundary is listed only where a wave doubles the cell. The softest mode there has 99% of its kinetic energy on Pd. Pd moves furthest."]}, "run_times": {"this_property": ["r²SCAN single point (6 atoms, 1,152 k-points): 11 s on 4 vCPUs (AMD EPYC).", "r²SCAN single point, 39 runs: from 12 s (6 atoms, 1,152 k-points) to 2.1 min (24 atoms, 288 k-points) on 16 vCPUs, summing to 26 min.", "phonopy, phonon spectrum and thermal properties from given force constants (6 atoms): 2 s on 4 vCPUs (AMD EPYC).", "phonopy, phonon density of states from given force constants (6 atoms): 1 s on 4 vCPUs (AMD EPYC).", "phonopy, phonon dispersion from given force constants (6 atoms): 2 s on 4 vCPUs (AMD EPYC).", "Together these used 7.0 vCPU-hours."]}}